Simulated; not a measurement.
{"formula": "V5In", "space_group": "Cmmm", "property": "magnetocrystalline anisotropy and orbital moments", "method": {"name": "r²SCAN with spin–orbit coupling, in the projected form, by second variation, summed by tetrahedra", "program": "dft", "known_error": "On 20 ferromagnetic metals in our tests, given their measured structures and orders, it had the measured easy direction for 16 and the anisotropy constant within a factor of two for 10, but another order can reverse its sign. r²SCAN has no unique form for spins that can tilt. On 60 random magnets with small cells, in the DFT code but with smearing, older PAW data and coarser k-meshes, the spin–orbit part in its multicollinear form, which we trust less, differed from the projected form's by a median of 21%, and had the other sign for 6. In the projected form, second variation came within 10% of self-consistent runs for 56 of the 58 of those that had both."}, "notes": ["In the calculated order, spins are opposed in all of the V2–V2 pairs at 2.80 Å and in all of the V1–V1 pairs at 3.13 Å. An element's sites are numbered as they come in the structure. The real crystal's pattern can be another.", "The anisotropy is for 0 K, and includes the dipolar energy. We haven't tested the orbital moments against measurements.", "The remaining notes are on the crystal's structure and ground state.", "r²SCAN can give a metal moments that are too large, or that the real one lacks, and can choose the wrong order.", "r²SCAN's large moments on V made several metals' volumes over 5% too large in our tests."], "values": {"anisotropy_constant_MJ_per_m3": 0.15, "anisotropy_energy_meV_per_magnetic_atom": 0.027, "easy_axis": "a", "hard_axis": "c", "direction_is_clear_of_the_k_point_error": true, "orbital_moments_μB": {"spins along a": {"V1": -0.027, "V2": -0.018}, "spins along b": {"V1": -0.03, "V2": -0.018}}}, "structure": {"cell": {"a": 4.463, "b": 12.791, "c": 3.134}, "sites": [["V", "2a", 0, 0, 0], ["V", "4i", 0, 0.3163, 0], ["V", "4j", 0, 0.1645, 0.5], ["In", "2c", 0.5, 0, 0.5]], "relaxed_in": "r²SCAN", "starting_structure": "a calculated one from the Alexandria database"}, "ground_state": {"method": "r²SCAN", "program": "dft", "energy_above_hull_meV_per_atom": null, "magnetic_order": "antiferromagnetic"}, "notes_on_the_results": {"notes": ["Spin–orbit coupling is added to the collinear state by second variation. In r²SCAN the spin moments within atomic spheres are V1 ±1.67, V2 ±1.33 μB.", "The easiest direction is a. Spins along b cost 0.0271 meV per magnetic atom more, and along c, the hardest, 0.0297. The barrier between the first two is K = 0.146 MJ/m³, to within about 0.003 from the k-points and how they are summed.", "In meV per magnetic atom, the energy along b less that along a is made of +0.0302 from spin–orbit coupling in second variation with smearing, +0.0010 from removing the smearing and −0.0041 from the dipolar fields between the atoms (without a sample's shape). Half the change in each element's spin–orbit energy is V +0.0187, In +0.0114. That splits what two elements cause together equally between them, and would add up to the first part if second order were exact.", "Orbital moments are means over a site's atoms, projected on orthogonalised (Löwdin) atomic orbitals, in second variation, and positive where parallel to the atom's spin.", "The dipolar part is summed over the spin density of the run without spin–orbit coupling. It leaves out each atom's field on itself, taking an atom to be all the points that lie nearest to it. With touching spheres as the atoms, it would be −0.0035 meV per magnetic atom, in place of −0.0041.", "In its projected form, r²SCAN sees the spin density only along the direction that is being tested, so a tilt of the spins away from that direction has no exchange field.", "The finest k-mesh has 1,944 points. The directions' energies are summed on it by tetrahedra, which have no smearing but converge more slowly with the k-mesh. The density, the spin and orbital moments and the elements' shares have a Gaussian smearing of 0.1 eV. The PAW data and the cutoff, of 429 eV, are the defaults of the DFT code.", "The remaining notes are on the crystal's structure and ground state.", "The energy above the hull isn't given."]}, "run_times": {"this_property": ["r²SCAN single point (12 atoms, 243 k-points, spin-polarised): 24 s on 4 vCPUs (Intel Xeon).", "NumPy and SciPy, dipolar sum over the spin density: 4 s on 4 vCPUs (Intel Xeon).", "r²SCAN single point with force-theorem magnetic anisotropy, continued from the converged state (12 atoms, 243 k-points, 1,944-point k-mesh for the non-self-consistent bands, spin-polarised): 4.0 min on 4 vCPUs (Intel Xeon).", "Together these used 18 vCPU-minutes."]}}